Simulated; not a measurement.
{"material": "amorphous SiO₂/largely crystalline HfO₂ with an oxide layer of Pr", "family": "dipole layers between amorphous silica and largely crystalline hafnia", "design": {"dopant": "Pr", "codopant": null, "share": 50}, "added_cations_1e14_per_cm2": {"Pr": 7.26}, "method": "Learned potentials made this structure. NEP89 quenched the two films, and PET-MAD relaxed them, and then, with every mass set to 25 u, melted the middle of the stack at 5000 K, held it at 3200 K for 4.5 ps, cooled it to 1400 K in 9 ps and then to 100 K, and relaxed it. r²SCAN in our DFT code at 500 eV (PAW, Γ point, dipole correction) then relaxed it for up to 12 steps, towards 0.12 eV/Å. Atoms tagged 0 stayed where the potentials put them, and those tagged 2 moved as one body. The undoped stacks' and crystalline oxides' values were calculated beforehand in our DFT code, with the same PAW files. A threshold shift is the vacuum step of a blank, which is the same stack with a layer of HfO₂, less this stack's. The learned potential is poor for open 4f shells, so it melted La in place of Pr, and only the DFT relaxation tells the two apart. There Pr is trivalent, with its 4f electrons held in the core, so their levels are left out of the gap.", "check_against_measurements": "This method missed its check: for six elements, differences between mean shifts were 0.32 V off, where 0.25 was allowed and predicting no change gives 0.44. That supports a large change's direction, and not its size. The other quantities are unchecked. No measured shift was compared for Pr.", "limits": "There is no silicon channel, gate metal or fixed charge, and the layer was put at the interface by hand. The potentials have no explicit long-range electrostatics. PET-MAD's energies favour large dipoles more than r²SCAN's do, so it probably exaggerates differences between layers. The slab's free faces can set its gap. The melt's height is fixed by an assumed volume for each oxide, which the added thickness mostly repeats.", "note": "This is one small glass. Its step scatters from glass to glass by 0.6 to 1.2 V, depending on the layer, so only the mean of many is a prediction. A state's shares are as our DFT code divides it among the atoms, and another division would give other shares.", "caution": "Some of these results are doubtful; see the notes after them.", "zero_of_the_shifts": "The blank only adds HfO₂ to HfO₂, which should shift nothing, yet its vacuum step lies 0.26 ± 0.05 V from that of the stack with no layer, for an unknown cause. So the zero of these shifts is unsure by about that much, and those from the blank were mostly more negative than the measured ones.", "threshold_shift_of_all_cells_V": {"mean": -0.682, "standard_error": 0.071, "cells": 128, "mean_from_the_stack_with_no_layer": -0.417}, "r2SCAN": {"vacuum_step_hafnia_less_silica_eV": -0.493, "slab_gap_eV": 4.333, "highest_filled_state_shares": {"O": 0.96, "Si": 0.0, "Hf": 0.03, "Pr": 0.01}, "lowest_empty_state_shares": {"O": 0.4, "Si": 0.0, "Hf": 0.58, "Pr": 0.02}, "threshold_shift_V": -1.092, "largest_force_left_eV_per_angstrom": 0.079, "dopants": {"Pr": {"effective_coordination_number": 5.89, "oxygen_bond_angstrom": 2.425, "share_of_its_oxygens_on_Si": 0.41, "share_of_its_oxygens_on_Hf": 0.62}}, "Si_O_Si_bridges": 42, "oxygens_on_one_Si": 12, "O_O_bonds": 0}, "structure_from_the_learned_potentials": {"cell_angstrom": [10.5, 10.5, 30.0], "elements": "O O Si O O O O Si O O O Si O O O Si O Si Si O O O O O O O Si O Si Si O O O Si O O Si O Si O Si O O O O Si O O Si O Si O O O O Si O O Si O O Si Si O O Si Si O Si Si O O O Hf O Hf O Hf Hf Hf Hf Hf O O O O O Hf O O O O O O O Hf O Hf O Hf O Hf O O Hf O Hf O Hf O O O Hf O O O O Hf O O O O O Hf O Hf Hf O O O Hf O Hf O O O O Hf O Hf O O O O Pr O O Pr O O Pr O O O O Pr O Pr Pr Pr O O Pr O", "tags": "01110110011110011111010011011001010100000110011000001100011110110000110111122212122222121112121122212221112212111122212212121121121111112222212111111111111111111111", "positions_angstrom": [[8.967, 6.445, 8.538], [9.926, 8.483, 12.625], [1.367, 1.956, 11.169], [3.553, 4.727, 9.546], [9.405, 0.626, 8.424], [7.65, 6.045, 16.149], [9.083, 5.038, 10.632], [9.169, 3.607, 6.669], [5.308, 5.463, 5.71], [7.556, 3.112, 16.65], [7.575, 9.171, 13.207], [5.354, 6.664, 11.726], [5.062, 8.237, 12.001], [7.286, 8.563, 8.302], [1.901, 3.538, 7.951], [8.778, 6.376, 17.264], [8.716, 10.334, 11.04], [1.981, 4.307, 9.344], [9.786, 10.375, 9.809], [3.094, 9.38, 10.11], [4.008, 9.13, 7.791], [4.015, 5.048, 15.277], [6.119, 5.39, 8.143], [0.86, 5.498, 9.211], [4.418, 0.064, 11.978], [3.002, 3.731, 13.159], [3.455, 10.267, 8.786], [7.797, 3.607, 12.391], [3.674, 9.1, 11.621], [6.698, 5.622, 6.591], [3.082, 10.198, 5.629], [2.495, 8.485, 12.465], [2.336, 0.606, 7.962], [8.521, 8.95, 11.938], [7.866, 4.524, 6.244], [0.549, 0.744, 10.446], [9.377, 0.523, 6.797], [7.292, 7.122, 6.235], [1.704, 3.716, 6.348], [3.676, 7.601, 5.495], [1.979, 0.696, 6.368], [9.214, 7.955, 17.335], [6.761, 5.931, 11.987], [3.804, 6.419, 7.675], [4.608, 0.813, 9.309], [1.753, 3.006, 13.942], [5.575, 2.36, 11.383], [8.884, 2.026, 6.345], [8.414, 7.812, 9.212], [9.402, 3.874, 8.254], [4.685, 5.792, 8.866], [0.396, 0.261, 6.22], [1.202, 3.429, 10.482], [0.83, 4.256, 14.436], [2.661, 4.949, 5.785], [9.754, 5.168, 9.159], [0.123, 4.007, 5.987], [1.025, 2.101, 12.758], [6.447, 2.74, 12.74], [0.812, 10.246, 15.964], [7.983, 7.837, 10.786], [7.172, 8.71, 6.668], [8.205, 5.157, 11.991], [2.948, 1.803, 10.948], [8.358, 9.813, 6.299], [4.127, 9.036, 6.174], [3.829, 6.07, 6.092], [2.122, 2.226, 5.792], [4.217, 4.627, 13.734], [4.462, 1.301, 10.882], [5.762, 9.239, 6.002], [9.801, 8.797, 9.301], [0.989, 7.574, 15.153], [1.57, 1.367, 16.963], [10.016, 5.41, 16.814], [3.791, 9.356, 22.97], [0.289, 5.475, 24.45], [2.038, 1.52, 24.073], [5.377, 4.918, 20.031], [7.286, 4.112, 22.98], [9.172, 4.839, 20.295], [2.039, 6.772, 24.078], [9.029, 5.523, 22.498], [7.291, 7.92, 24.505], [9.027, 0.272, 22.487], [0.289, 7.918, 24.501], [1.639, 8.282, 19.662], [0.288, 4.109, 22.975], [7.246, 4.577, 20.865], [4.319, 6.777, 20.269], [0.356, 3.704, 20.89], [5.542, 8.242, 22.689], [5.686, 10.466, 19.287], [2.038, 5.522, 22.495], [3.291, 1.527, 20.346], [6.783, 10.021, 17.488], [7.286, 2.667, 24.503], [7.288, 9.358, 22.97], [9.035, 2.996, 22.686], [2.26, 8.738, 16.329], [9.038, 8.242, 22.686], [0.287, 9.357, 22.972], [7.283, 0.225, 24.444], [0.908, 1.483, 19.12], [8.834, 1.968, 17.557], [0.016, 6.418, 20.541], [9.034, 1.522, 24.072], [5.537, 2.996, 22.689], [2.108, 6.538, 20.424], [5.54, 5.524, 22.496], [3.8, 9.464, 20.875], [6.772, 8.833, 15.853], [2.08, 10.297, 19.96], [8.548, 0.314, 18.957], [3.79, 0.222, 24.443], [2.04, 2.993, 22.683], [0.289, 2.666, 24.496], [9.172, 1.305, 20.571], [5.536, 0.273, 22.485], [3.789, 7.917, 24.5], [5.527, 2.941, 19.319], [2.039, 8.243, 22.686], [10.425, 2.522, 16.59], [5.54, 6.771, 24.083], [7.293, 8.806, 20.893], [5.466, 8.52, 20.166], [5.536, 1.518, 24.073], [1.912, 5.106, 19.101], [2.724, 2.958, 17.807], [0.28, 0.225, 24.443], [5.409, 1.402, 20.563], [5.593, 3.783, 13.688], [2.12, 3.125, 19.805], [8.387, 0.329, 16.447], [6.12, 8.177, 18.324], [0.14, 10.078, 20.807], [7.285, 5.476, 24.46], [9.037, 6.773, 24.082], [3.785, 2.665, 24.502], [3.789, 4.109, 22.977], [2.036, 0.27, 22.49], [2.336, 2.158, 15.193], [3.788, 5.475, 24.452], [8.992, 2.995, 19.328], [0.971, 6.877, 13.027], [3.908, 8.849, 15.353], [5.275, 5.196, 18.084], [1.847, 5.163, 16.719], [8.435, 6.03, 18.835], [4.284, 5.891, 12.692], [5.18, 3.048, 16.985], [2.519, 10.23, 17.921], [5.572, 0.75, 16.577], [7.333, 1.607, 21.051], [2.912, 7.092, 17.226], [8.946, 4.217, 15.041], [9.152, 5.707, 13.16], [5.65, 10.118, 14.273], [9.424, 8.32, 19.736], [9.294, 9.099, 15.168], [3.674, 4.167, 20.857], [5.064, 6.658, 10.137], [5.307, 6.967, 16.486], [6.794, 1.512, 13.648]]}, "structure_after_r2SCAN": {"cell_angstrom": [10.5, 10.5, 30.0], "elements": "O O Si O O O O Si O O O Si O O O Si O Si Si O O O O O O O Si O Si Si O O O Si O O Si O Si O Si O O O O Si O O Si O Si O O O O Si O O Si O O Si Si O O Si Si O Si Si O O O Hf O Hf O Hf Hf Hf Hf Hf O O O O O Hf O O O O O O O Hf O Hf O Hf O Hf O O Hf O Hf O Hf O O O Hf O O O O Hf O O O O O Hf O Hf Hf O O O Hf O Hf O O O O Hf O Hf O O O O Pr O O Pr O O Pr O O O O Pr O Pr Pr Pr O O Pr O", "tags": "01110110011110011111010011011001010100000110011000001100011110110000110111122212122222121112121122212221112212111122212212121121121111112222212111111111111111111111", "positions_angstrom": [[8.967, 6.445, 8.538], [9.911, 8.424, 12.559], [1.329, 1.912, 11.1], [3.551, 4.73, 9.546], [9.405, 0.626, 8.424], [7.502, 5.816, 15.87], [9.07, 5.011, 10.617], [9.169, 3.607, 6.669], [5.308, 5.463, 5.71], [7.358, 2.91, 16.386], [7.553, 9.106, 13.137], [5.322, 6.642, 11.702], [5.017, 8.204, 12.026], [7.286, 8.563, 8.302], [1.901, 3.538, 7.951], [8.582, 6.135, 17.028], [8.698, 10.305, 11.003], [1.98, 4.303, 9.343], [9.779, 10.346, 9.787], [3.089, 9.359, 10.087], [4.008, 9.13, 7.791], [3.844, 4.885, 15.131], [6.119, 5.39, 8.143], [0.86, 5.498, 9.211], [4.346, 0.022, 11.981], [2.959, 3.605, 12.974], [3.455, 10.267, 8.786], [7.758, 3.574, 12.348], [3.614, 9.045, 11.61], [6.698, 5.622, 6.591], [3.082, 10.198, 5.629], [2.427, 8.354, 12.366], [2.336, 0.606, 7.962], [8.521, 8.917, 11.892], [7.866, 4.524, 6.244], [0.554, 0.686, 10.383], [9.377, 0.523, 6.797], [7.292, 7.122, 6.235], [1.704, 3.716, 6.348], [3.676, 7.601, 5.495], [1.979, 0.696, 6.368], [9.013, 7.711, 17.138], [6.728, 5.902, 11.942], [3.804, 6.419, 7.675], [4.608, 0.813, 9.309], [1.71, 2.921, 13.805], [5.534, 2.331, 11.337], [8.884, 2.026, 6.345], [8.414, 7.812, 9.212], [9.402, 3.874, 8.254], [4.685, 5.792, 8.866], [0.396, 0.261, 6.22], [1.184, 3.403, 10.443], [0.812, 4.182, 14.299], [2.661, 4.949, 5.785], [9.754, 5.168, 9.159], [0.123, 4.007, 5.987], [0.922, 2.029, 12.665], [6.418, 2.677, 12.685], [0.666, 10.052, 15.672], [7.962, 7.808, 10.763], [7.172, 8.71, 6.668], [8.168, 5.13, 11.96], [2.907, 1.749, 10.897], [8.358, 9.813, 6.299], [4.127, 9.036, 6.174], [3.829, 6.07, 6.092], [2.122, 2.226, 5.792], [4.136, 4.512, 13.593], [4.42, 1.26, 10.88], [5.762, 9.239, 6.002], [9.803, 8.776, 9.279], [0.902, 7.308, 15.073], [1.349, 1.188, 16.686], [9.85, 5.184, 16.652], [3.401, 9.031, 22.66], [-0.101, 5.15, 24.14], [1.648, 1.194, 23.763], [5.027, 4.648, 19.738], [6.896, 3.787, 22.67], [8.817, 4.584, 20.017], [1.649, 6.446, 23.768], [8.639, 5.197, 22.188], [6.901, 7.594, 24.195], [8.636, -0.054, 22.177], [-0.102, 7.592, 24.19], [1.209, 8.054, 19.306], [-0.102, 3.784, 22.665], [6.882, 4.301, 20.558], [3.959, 6.493, 19.996], [0.004, 3.452, 20.584], [5.151, 7.916, 22.379], [5.306, 10.189, 19.043], [1.648, 5.196, 22.184], [2.89, 1.259, 20.088], [6.558, 9.788, 17.322], [6.896, 2.342, 24.192], [6.898, 9.033, 22.66], [8.645, 2.67, 22.376], [2.188, 8.597, 16.103], [8.648, 7.916, 22.376], [-0.103, 9.032, 22.661], [6.893, -0.1, 24.134], [0.589, 1.258, 18.732], [8.602, 1.733, 17.265], [-0.336, 6.183, 20.341], [8.644, 1.196, 23.762], [5.147, 2.67, 22.378], [1.723, 6.372, 20.18], [5.15, 5.198, 22.186], [3.374, 9.143, 20.569], [6.632, 8.594, 15.688], [1.7, 10.06, 19.658], [8.153, 0.043, 18.686], [3.4, -0.103, 24.133], [1.65, 2.667, 22.373], [-0.101, 2.34, 24.185], [8.737, 1.039, 20.308], [5.146, -0.053, 22.174], [3.399, 7.591, 24.19], [5.169, 2.66, 19.0], [1.649, 7.917, 22.376], [10.168, 2.282, 16.224], [5.15, 6.446, 23.773], [6.929, 8.525, 20.602], [5.091, 8.247, 19.887], [5.146, 1.192, 23.763], [1.583, 4.924, 18.88], [2.451, 2.815, 17.554], [-0.11, -0.101, 24.133], [4.997, 1.155, 20.27], [5.532, 3.7, 13.626], [1.773, 2.906, 19.511], [8.17, 0.097, 16.198], [5.876, 7.924, 18.102], [-0.245, 9.858, 20.49], [6.895, 5.15, 24.15], [8.647, 6.447, 23.772], [3.395, 2.339, 24.192], [3.399, 3.783, 22.667], [1.646, -0.056, 22.18], [2.294, 2.014, 15.005], [3.398, 5.149, 24.142], [8.645, 2.716, 19.075], [0.887, 6.728, 12.942], [3.818, 8.693, 15.099], [5.034, 4.975, 17.807], [1.707, 5.106, 16.543], [8.139, 5.788, 18.568], [4.244, 5.81, 12.606], [4.956, 2.88, 16.692], [2.316, 10.061, 17.66], [5.411, 0.557, 16.369], [6.917, 1.341, 20.8], [2.862, 7.002, 17.051], [8.873, 3.995, 14.875], [9.115, 5.666, 13.125], [5.632, 10.008, 14.167], [9.065, 8.058, 19.49], [9.164, 8.86, 15.039], [3.35, 3.832, 20.561], [5.05, 6.693, 10.111], [5.161, 6.776, 16.227], [6.786, 1.442, 13.56]]}, "notes_on_the_results": {"known_limit": "Where our DFT code holds a lanthanide's 4f shell in the core, it uses pslibrary's PAW files with an added f projector. That projector was set by agreement with VASP, so a repeat in VASP isn't wholly independent. "}, "run_times": ["melt and quench of 2 cells with the learned potential PET-MAD, 64 runs (164 atoms): 1,977 to 4,476 s each on 4 vCPUs (AMD EPYC, Intel Xeon).", "r²SCAN relaxation in our DFT code, 128 runs (164 atoms): 141 to 1,120 s each on 16 vCPUs (AMD EPYC, Intel Xeon).", "HSE06 single point in our DFT code, 4 runs (164 atoms): 504 to 854 s each on 16 vCPUs (AMD EPYC, Intel Xeon)."]}